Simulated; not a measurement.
{"formula": "HoOF", "space_group": "R-3m", "property": "phonon spectrum", "method": {"name": "harmonic phonons by finite displacements in r²SCAN", "program": "Our DFT code for the forces and phonopy 4.13 for the interpolation, with our own scripts for the force constants and sums", "known_error": "In our tests of r²SCAN on insulators without moments, the highest optical frequency at Γ, without any longitudinal shift, was typically 1.3% from the measured one (91 crystals) and the entropy at 298 K 1.2% (62), with nine in ten within about 6 and 4%, but one soft polar mode was 30% too low."}, "notes": ["The force constants are from frozen waves at 8 distinct wavevectors, on a superlattice that is at least 15 Å across.", "The LO–TO splitting is from Born charges and ε∞ found by perturbation theory in our DFT code with r²SCAN.", "The optical frequencies at Γ are without the shift of the longitudinal modes.", "The sums over the modes are given whether or not the crystal survives to each temperature, and leave out anharmonicity and thermal expansion.", "The sums also lack the part of the 4f electrons that are held in the core.", "An instability between the calculated wavevectors could be missed, as could a weak one to a uniform strain.", "The Debye temperature is that of a Debye spectrum with the same mean frequency, and can lie far from the usual one, which rests on the sound waves.", "The dispersion's lines are in the reciprocal axes of the conventional cell, and run from Γ up to the wave that doubles the primitive cell. A point with * is interpolated, which is least sure for the lowest branches, and can make a real mode imaginary. At ζ = 0 the longitudinal modes have their shift for that direction.", "Wavevectors q are in the reciprocal axes of the conventional cell.", "Our tests of these vibrations against measurement had no crystal with a partly filled 4f shell in the core.", "The remaining notes are on the crystal's structure and ground state.", "Ho is calculated as trivalent, with its 4f electrons held in the core, so their moment and levels are left out. Its PAW file is pslibrary's, regenerated with an added f projector that was set by agreement with VASP.", "The gap in r²SCAN is usually too narrow, but the 4f levels that are left out, above all Pr's and Tb's, can really lie inside a wide gap, and make the real one narrower still."], "caution": "The crystal's structure or ground state is in some doubt; see the notes after the results.", "structure": {"cell": {"a": 3.765, "c": 18.729}, "sites": [["Ho", "6c", 0, 0, 0.2416], ["O", "6c", 0, 0, 0.1212], ["F", "6c", 0, 0, 0.3695]], "relaxed_in": "r²SCAN", "starting_structure": "a calculated one from the Materials Project"}, "values": {"has_imaginary_modes": false, "highest_frequency_cm-1": 589, "optical_frequencies_at_gamma_cm-1": [104, 104, 186, 222, 222, 237, 314, 314, 356, 430, 430, 483, 483, 490, 493], "highest_longitudinal_frequency_at_gamma_cm-1": 589, "frequencies_at_zone_boundary_cm-1": {"q = (0, 0, 3/2)": [61, 61, 94, 94, 110, 152, 228, 228, 305, 305, 357, 405, 436, 436, 480, 480, 486, 570], "q = (0, 1/2, 1)": [94, 100, 122, 127, 144, 191, 213, 221, 237, 325, 344, 358, 376, 410, 425, 482, 542, 582], "q = (1/2, 0, 1/2)": [97, 124, 133, 136, 182, 185, 212, 219, 250, 297, 304, 328, 388, 415, 447, 482, 543, 583]}, "dispersion_cm-1": {"(ζ, 0, 0)": {"ζ = 0": [0, 0, 0, 104, 104, 186, 222, 237, 314, 314, 314, 356, 430, 483, 483, 490, 493, 589], "ζ = 3/8*": [89, 102, 122, 148, 162, 175, 201, 221, 247, 307, 323, 350, 394, 405, 452, 483, 549, 580], "ζ = 3/4": [71, 79, 112, 120, 167, 176, 214, 216, 230, 328, 330, 342, 404, 433, 459, 484, 542, 587], "ζ = 9/8*": [58, 64, 93, 102, 125, 169, 224, 226, 284, 308, 339, 367, 430, 452, 469, 479, 524, 571], "ζ = 3/2": [94, 100, 122, 127, 144, 191, 213, 221, 237, 325, 344, 358, 376, 410, 425, 482, 542, 582]}, "(ζ, ζ, 0)": {"ζ = 0": [0, 0, 0, 104, 104, 186, 222, 237, 314, 314, 314, 356, 430, 483, 483, 490, 493, 589], "ζ = 1/6*": [76, 83, 118, 142, 163, 168, 210, 218, 229, 313, 329, 370, 404, 408, 460, 485, 555, 574], "ζ = 1/4": [99, 119, 126, 168, 173, 177, 184, 192, 229, 329, 331, 353, 379, 389, 439, 497, 562, 562], "ζ = 1/3*": [111, 116, 143, 166, 176, 180, 181, 220, 224, 315, 316, 337, 383, 400, 425, 504, 559, 561], "ζ = 1/2": [94, 100, 122, 127, 144, 191, 213, 221, 237, 325, 344, 358, 376, 410, 425, 482, 542, 582]}, "(0, 0, ζ)": {"ζ = 0": [0, 0, 0, 104, 104, 186, 222, 222, 314, 314, 356, 399, 430, 430, 483, 483, 490, 571], "ζ = 3/8*": [21, 21, 37, 103, 103, 183, 223, 223, 313, 313, 356, 400, 431, 431, 482, 482, 490, 571], "ζ = 3/4*": [40, 40, 70, 100, 100, 173, 225, 225, 309, 309, 356, 402, 433, 433, 481, 481, 488, 570], "ζ = 9/8*": [54, 54, 96, 96, 98, 160, 227, 227, 306, 306, 356, 404, 435, 435, 480, 480, 486, 570], "ζ = 3/2": [61, 61, 94, 94, 110, 152, 228, 228, 305, 305, 357, 405, 436, 436, 480, 480, 486, 570]}}, "density_of_states": {"bin_width_cm-1": 40, "percent_of_modes": [0, 3, 12, 9, 11, 12, 3, 7, 9, 6, 8, 4, 6, 5, 6]}, "mean_frequency_cm-1": 295, "mean_frequency_by_element_cm-1": {"Ho": 145, "O": 447, "F": 292}, "debye_temperature_of_the_mean_frequency_K": 565, "widest_gap_cm-1": 0, "zero_point_energy_meV_per_atom": 54.8, "vibrational_free_energy_meV_per_atom": {"50 K": 55, "100 K": 53, "200 K": 42, "298 K": 23, "600 K": -75, "1000 K": -261}, "vibrational_entropy_J_per_K_mol_atoms": {"50 K": 1.5, "100 K": 5.8, "200 K": 15.0, "298 K": 22.6, "600 K": 38.3, "1000 K": 50.6}, "isochoric_heat_capacity_J_per_K_mol_atoms": {"50 K": 3.5, "100 K": 9.4, "200 K": 17.1, "298 K": 20.6, "600 K": 23.7, "1000 K": 24.5}, "isochoric_specific_heat_at_298_K_J_per_g_K": 0.309, "mean_on_site_force_constant_N_per_m": {"Ho": 249, "O": 200, "F": 105}, "rms_displacement_along_one_axis_at_298_K_Å": {"Ho": 0.061, "O": 0.072, "F": 0.086}, "rms_displacement_along_one_axis_at_0_K_Å": {"Ho": 0.029, "O": 0.052, "F": 0.058}, "rms_displacement_by_axis_at_298_K_Å": {"Ho": {"c": 0.062, "perpendicular to c": 0.061}, "O": {"c": 0.073, "perpendicular to c": 0.071}, "F": {"c": 0.083, "perpendicular to c": 0.087}}}, "ground_state": {"method": "r²SCAN", "program": "our DFT code", "energy_above_hull_meV_per_atom": 0, "magnetic_order_without_4f_moments": "none"}, "notes_on_the_results": {"notes": ["The zone's boundary is listed only where a wave doubles the cell. The softest mode there has 92% of its kinetic energy on Ho, and moves the atoms mostly perpendicular to c. Ho moves furthest.", "The spectrum has no gap wider than 6 cm⁻¹.", "The remaining notes are on the crystal's structure and ground state.", "Only estimates put some other structures of this formula higher, so one may still be lower. They rest on stored DFT results in VASP's r²SCAN, shifted by a fit to the scale of our DFT code's r²SCAN. Only the shift depends on structures that a learned potential relaxed."]}, "run_times": {"this_property": ["Our DFT code, r²SCAN single point, 22 runs: from 6 s (6 atoms, 256 k-points) to 37 s (12 atoms, 128 k-points) on 4 vCPUs (AMD EPYC), summing to 9.1 min.", "Our DFT code, r²SCAN single point, 22 runs (24 atoms, 64 k-points): 13 to 22 s each on 16 vCPUs (AMD EPYC), summing to 6.0 min.", "Our DFT code, r²SCAN DFPT permittivity and Born charges with their ground state (6 atoms, 108 k-points): 11 s on 16 vCPUs (Intel Xeon).", "phonopy, phonon spectrum and thermal properties from given force constants (6 atoms): 2 s on 4 vCPUs (Intel Xeon).", "phonopy, phonon density of states from given force constants (6 atoms): 2 s on 4 vCPUs (Intel Xeon).", "phonopy, phonon dispersion from given force constants (6 atoms): 1 s on 4 vCPUs (Intel Xeon).", "Together these used 2.3 vCPU-hours."]}}